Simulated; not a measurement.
{"formula": "SmGd3Al4O12", "space_group": "Pm", "property": "Bader charges", "method": {"name": "r²SCAN, with Bader's analysis of the density", "program": "our DFT code", "known_error": "In our tests on ten compounds of lanthanides with 4f in the core, our DFT code's charge on the lanthanide was 0.03 to 0.08 e higher than VASP's, and no other element's differed by more."}, "notes": ["A Bader charge is not an oxidation state: in a salt it's usually smaller, and in an alloy it also counts how the atoms share the space.", "Our own script averages the atoms' charges, and gives any maximum of the density on a bond between two like atoms of a non-metal or metalloid to those atoms.", "The remaining notes are on the crystal's structure and ground state.", "Sm is calculated as trivalent, with its 4f electrons held in the core, so their moment and levels are left out. Its PAW file is pslibrary's, regenerated with an added f projector that was set by agreement with VASP.", "Sm's empty 4f level may really lie below the conduction band, and narrow the gap.", "The gap in r²SCAN is usually too narrow, unless a real 4f level lies inside it.", "r²SCAN can choose the wrong magnetic order, or give one to a crystal that really has none."], "caution": "The crystal's structure or ground state is in some doubt; see the notes after the results.", "structure": {"cell": {"a": 5.256, "b": 7.452, "c": 5.304, "beta": 90.07}, "sites": [["Sm", "1a", -0.0009, 0, -0.0055], ["Gd", "1a", 0.4819, 0, 0.4968], ["Gd", "1b", 0.499, 0.5, 0.4212], ["Gd", "1b", 0.9821, 0.5, 0.9204], ["Al", "2c", 0.4905, 0.2505, 0.9589], ["Al", "2c", 0.991, 0.2506, 0.4586], ["O", "1a", 0.5602, 0, 0.9436], ["O", "1a", 0.9171, 0, 0.4475], ["O", "1b", 0.0643, 0.5, 0.4724], ["O", "1b", 0.4169, 0.5, 0.9748], ["O", "2c", 0.2087, 0.2131, 0.7413], ["O", "2c", 0.2744, 0.2108, 0.243], ["O", "2c", 0.708, 0.2895, 0.6754], ["O", "2c", 0.7743, 0.2891, 0.1748]], "relaxed_in": "r²SCAN", "starting_structure": "a calculated one from the Materials Project"}, "values": {"mean_charges_e": {"Sm": 2.19, "Gd": 2.16, "Al": 2.59, "O": -1.59}, "mean_basin_volumes_Å3": {"Sm": 14.1, "Gd": 13.5, "Al": 3.1, "O": 11.7}}, "ground_state": {"method": "r²SCAN", "program": "our DFT code", "energy_above_hull_meV_per_atom": 1, "magnetic_order_without_the_4f_moments_of_Sm": "ferrimagnetic", "kind_of_order_is_decided_in_this_method": false}, "notes_on_the_results": {"notes": ["The remaining notes are on the crystal's structure and ground state.", "The magnetic order is undecided, since the lowest states are too close to rank with confidence."]}, "run_times": {"this_property": ["Our DFT code, r²SCAN single point with Bader charges (20 atoms, 192 k-points, spin-polarised): 41 s on 16 vCPUs (AMD EPYC)."]}}